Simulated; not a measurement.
{"formula": "TlLaZnSe3", "space_group": "Cmcm", "property": "relaxed structure and formation energy", "method": {"name": "r²SCAN+rVV10", "program": "our DFT code"}, "notes": ["A learned potential took the relaxation's first steps, and DFT finished it. No distortion of lower symmetry was looked for, except any that an order of spins or orbitals brings, so the crystal may be unstable against one.", "The values with spin–orbit coupling rest on a further run, with no atom moved. All the others leave it out. In our tests on six compounds, our DFT code and VASP differed by 0.01 eV per atom on average in the coupling's effect on the formation energy.", "The hull is built from a list of measured and predicted phases of these elements, in the same method. Most of those were relaxed by a learned potential and then loosely by DFT, which in a few left the potential's cell as it was.", "Without spin–orbit coupling, which lowers free atoms of Tl, Pb, Bi and Po, the cohesive energy is too high.", "A label such as Se1 counts that element's sites, in the structure's order.", "Our list of phases has no other structure of this formula, so none was compared.", "The gap in r²SCAN+rVV10 is typically 20 to 30% too narrow, by our tests."], "structure": {"cell": {"a": 4.253, "b": 14.16, "c": 11.435}, "sites": [["Tl", "4c", 0, 0.2511, 0.25], ["La", "4a", 0, 0, 0], ["Zn", "4c", 0, 0.5394, 0.25], ["Se", "4c", 0, 0.9352, 0.25], ["Se", "8f", 0, 0.3641, 0.5739]], "relaxed_in": "r²SCAN+rVV10", "before_relaxation": {"source": "a calculated one from the Open Quantum Materials Database", "space_group": "Cmcm", "cell": {"a": 4.269, "b": 14.751, "c": 11.507}, "sites": [["Tl", "4c", 0, 0.2463, 0.25], ["La", "4a", 0, 0, 0], ["Zn", "4c", 0, 0.5343, 0.25], ["Se", "4c", 0, 0.9333, 0.25], ["Se", "8f", 0, 0.3698, 0.575]]}}, "values": {"formation_energy_eV_per_atom": -1.33, "energy_above_hull_meV_per_atom": 42, "cohesive_energy_eV_per_atom": 4.06, "band_gap_eV": 2.13, "gap_is_direct": false, "least_direct_gap_eV": 2.15, "density_g_per_cm3": 6.23, "volume_Å3_per_atom": 28.69, "magnetic_order": "none", "formation_energy_with_spin_orbit_eV_per_atom": -1.304, "band_gap_with_spin_orbit_eV": 2.06, "least_direct_gap_with_spin_orbit_eV": 2.07, "dimensions_of_bonding": 3, "is_polar": false, "nearest_neighbours_Å": {"Zn–Se": 2.43, "La–Se": 2.99, "Tl–Se": 3.35}, "neighbours": {"Tl": "6 Se (4 at 3.35 and 2 at 3.36 Å) [TlSe₆ trigonal prism; 2 more Se at 4.03 Å]", "La": "6 Se (4 at 2.99 and 2 at 3.00 Å) [LaSe₆ octahedron, angles 86 to 94°]", "Zn": "4 Se (2 at 2.43 and 2 at 2.59 Å) [ZnSe₄ tetrahedron]", "Se1": "2 Zn at 2.59 Å (111° apart), 2 La at 3.00 Å and 2 Tl at 3.36 Å", "Se2": "1 Zn at 2.43 Å, 2 La at 2.99 Å and 2 Tl at 3.35 Å"}, "shortest_distances_of_other_pairs_Å": {"La–Zn": 3.61, "Tl–Zn": 3.68}, "lowest_mixture_of_other_formulas": [{"formula": "TlLaSe2", "space_group": "R-3m", "share_of_atoms": 0.667, "formation_energy_eV_per_atom": -1.645, "structure_is_by_analogy": true}, {"formula": "ZnSe", "space_group": "F-43m", "share_of_atoms": 0.333, "formation_energy_eV_per_atom": -0.828, "structure_is_from": "the Materials Project"}], "energy_above_that_mixture_meV_per_atom": 42}, "notes_on_the_results": {"notes": ["Through its 6 Se, Tl shares faces with 2 Tl, edges with 2 La and 3 Zn, and corners with 8 La and 2 Zn. Through its 6 Se, La shares edges with 2 Tl, 2 La and 4 Zn, and corners with 8 Tl and 2 La (La–Se–La 144°). Through its 4 Se, Zn shares edges with 3 Tl and 4 La, and corners with 2 Tl and 2 Zn (Zn–Se–Zn 111°).", "The formation energy is relative to hcp Tl, double hcp La, hcp Zn and trigonal Se.", "No moments survive from a start with parallel spins.", "The band gap is indirect, from a point near k = (0, 0.63, 0) to a point near k = (0, 0.44, 0). At their nearest, the two edges' k-points lie 0.08 Å⁻¹ apart. The least direct gap lies at a point near k = (0, 0.54, 0). Here k is in the reciprocal axes of the conventional cell."], "on_the_method": {"known_error": "On compounds with a large volume per atom in our tests, it missed measured formation enthalpies by 0.06 eV per atom and volumes by 1.7% on average. Its competing phases and elements may have used any of our builds. Put on one zero, their energies agreed within 0.13 meV per atom in nine of ten, but about one magnetic run in fifty ended in another state."}}, "run_times": {"relaxation_and_ground_state": ["The learned potential PET-MAD, first guess at the structure, which DFT may not use (12 atoms): 9 s on 4 vCPUs (AMD EPYC).", "Our DFT code, r²SCAN+rVV10 single point, 2 runs (12 atoms, 24 k-points): 12 s and 35 s (spin-polarised) on 4 vCPUs (Intel Xeon).", "Our DFT code, r²SCAN+rVV10 relaxation (12 atoms, 24 k-points, 7 steps): 33 s on 4 vCPUs (Intel Xeon).", "Our DFT code, r²SCAN+rVV10 relaxation (12 atoms, 108 k-points, 3 steps): 6 s on 16 vCPUs (AMD EPYC).", "Our DFT code, r²SCAN+rVV10 single point with band energies (12 atoms, 24 k-points, bands at 57 k-points): 7 s on 16 vCPUs (AMD EPYC).", "Our DFT code, r²SCAN+rVV10 single point with band energies (12 atoms, 24 k-points, bands at 17 k-points): 16 s on 4 vCPUs (Intel Xeon).", "Our DFT code, r²SCAN+rVV10+SOC single point with band energies (12 atoms, 24 k-points, bands at 13 k-points): 7 s on 16 vCPUs (AMD EPYC).", "Together these used 12 vCPU-minutes."]}}